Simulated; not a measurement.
{"formula": "C2H8Cl3MnN", "space_group": "P2_1/c", "property": "refractive index and optical absorption", "method": {"name": "r²SCAN+rVV10 by independent particles, moved to HSE06's gap, without excitons, local fields, phonons or spin–orbit coupling", "program": "dft", "known_error": "We have no test on magnets, and in our tests on 54 other crystals with direct gaps over 1.2 eV, it missed the refractive index measured below the gap by 3% on average."}, "notes": ["In a magnet one shift for all transitions is crude, and those within an ion's own shell, which colour many such crystals, are missing. Local fields would lower the index and the absorption most for light polarised perpendicular to its chains.", "The onsets share the error of HSE06's gap. We have no test on such salts of divalent manganese, and in our tests on ten ionic halides without moments, to which it gave 4 to 6 eV, HSE06 was 1.1 to 2.6 eV narrower than the measured band gap.", "Coordinates of k are in the reciprocal axes of the conventional cell.", "The remaining notes are on the crystal's structure and ground state.", "Without a U, the gap in r²SCAN+rVV10 of a compound with moments on an open d shell can be several times too narrow.", "r²SCAN+rVV10 can choose the wrong magnetic order, or give one to a crystal that really has none."], "values": {"refractive_index_at_long_wavelengths": 1.64, "electronic_permittivity": 2.69, "refractive_index_at_589_nm": 1.66, "refractive_index_at_589_nm_by_polarisation": {"at 5° from a": 1.64, "along b": 1.65, "nearly perpendicular to the ab plane": 1.68}, "birefringence_at_long_wavelengths": 0.036, "birefringence_at_589_nm": 0.039, "abbe_number": 55, "onset_of_direct_absorption_at_1_per_μm_eV": 5.58, "onset_above_band_gap_eV": 0.06, "onset_of_direct_absorption_at_10_per_μm_eV": 5.77, "direct_absorption_at_589_nm_per_μm": 0, "efficiency_of_an_ideal_solar_cell_0.5_μm_thick_by_direct_absorption_percent": 0.0}, "structure": {"cell": {"a": 8.592, "b": 13.032, "c": 6.342, "beta": 99.45}, "sites": [["N", "4e", 0.2304, 0.0552, 0.179], ["H", "4e", 0.1172, 0.0409, 0.4466], ["H", "4e", 0.1286, 0.0733, 0.0764], ["H", "4e", 0.191, 0.1656, 0.4051], ["H", "4e", 0.2454, 0.523, 0.6721], ["H", "4e", 0.3244, 0.0646, 0.5048], ["H", "4e", 0.3499, 0.1894, 0.1142], ["H", "4e", 0.3669, 0.0843, 0.9387], ["H", "4e", 0.4737, 0.0839, 0.2057], ["Mn", "4e", 0.1968, 0.745, 0.0215], ["C", "4e", 0.2146, 0.0837, 0.4009], ["C", "4e", 0.365, 0.1068, 0.1033], ["Cl", "4e", -0.0052, 0.6684, 0.7193], ["Cl", "4e", 0.1919, 0.6025, 0.2802], ["Cl", "4e", 0.3939, 0.6669, 0.8144]], "relaxed_in": "r²SCAN+rVV10", "starting_structure": "a calculated one from the Materials Project"}, "ground_state": {"method": "r²SCAN+rVV10", "program": "dft", "energy_above_hull_meV_per_atom": 57, "magnetic_order": "antiferromagnetic"}, "notes_on_the_results": {"notes": ["Every transition is moved up by 1.94 eV, which makes the least direct gap 5.58 eV, as in HSE06. The band gap in HSE06 is 5.53 eV, and without phonons nothing is absorbed between the two.", "The transition across r²SCAN+rVV10's least direct gap, at the zone-boundary point k = (0, 0, 0.5), is weak: its Kane energy 2|p|²/m is 0.13 eV, as a mean over polarisations. That is summed over the 2 transitions within about 0.03 eV of the lowest. The first transition at that point whose mean Kane energy is 1 eV or more lies 2.16 eV higher.", "The polarisations' onsets lie close together: their spread, from where one reaches 1 per μm to where all do, is 0.04 eV.", "Up to 13 eV, the mean ε₂, smoothed, has peaks of 0.50 at 5.7 eV, 0.67 at 7.1 eV, 1.3 at 7.6 eV and 2.4 at 9.2 eV."]}, "run_times": {"this_property": ["HSE06 single point with band energies (60 atoms, 8 k-points, bands at 5 k-points, spin-polarised): 2.3 min on 32 vCPUs (AMD EPYC).", "r²SCAN+rVV10 single point with independent-particle optics, 2 runs (60 atoms, 60 k-points, spin-polarised): 3.5 min (1 k-point for the optics, 116 empty bands) and 58 min (179 empty bands) on 16 vCPUs (AMD EPYC).", "Together these used 18 vCPU-hours."]}}